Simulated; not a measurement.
{"formula": "Ac2AlN3", "space_group": "Cmce", "property": "Bader charges", "method": {"name": "r²SCAN, with Bader's analysis of the density", "program": "our DFT code", "known_error": "In our tests on over 100 crystals, our DFT code's and VASP's mean charges of an element differed by 0.01 e in the median, and by about 0.3 e at most, in perchlorates, where our DFT code's match a calculation with all the electrons."}, "notes": ["Sites are numbered by element in the order of the structure's list, and are given only where an element's atoms differ by 0.05 e or more.", "A Bader charge is not an oxidation state: in a salt it's usually smaller, and in an alloy it also counts how the atoms share the space.", "Our own script averages the atoms' charges, and gives any maximum of the density on a bond between two like atoms of a non-metal or metalloid to those atoms.", "The values leave out spin–orbit coupling.", "The remaining notes are on the crystal's structure and ground state.", "The gap in r²SCAN is typically 20 to 30% too narrow, by our tests."], "structure": {"cell": {"a": 5.837, "b": 11.289, "c": 12.342}, "sites": [["Al", "8f", 0, 0.2468, 0.1643], ["Ac", "8f", 0, 0.0502, 0.3529], ["Ac", "8f", 0, 0.1438, 0.9205], ["N", "8e", 0.25, 0.2843, 0.25], ["N", "8f", 0, 0.0783, 0.1333], ["N", "8f", 0, 0.1524, 0.5382]], "relaxed_in": "r²SCAN", "starting_structure": "a calculated one from the Alexandria database"}, "values": {"mean_charges_e": {"Al": 2.45, "Ac": 1.98, "N": -2.14}, "charges_of_unlike_sites_e": {"N1": -2.23, "N2": -2.1, "N3": -2.08}, "mean_basin_volumes_Å3": {"Al": 3.8, "Ac": 22.6, "N": 17.6}}, "ground_state": {"method": "r²SCAN", "program": "our DFT code", "energy_above_hull_meV_per_atom": 0, "magnetic_order": "none"}, "run_times": {"this_property": ["Our DFT code, r²SCAN single point with Bader charges (24 atoms, 120 k-points): 9 s on 16 vCPUs (AMD EPYC)."]}}